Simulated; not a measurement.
{"formula": "Mg2ZrFeRh4", "space_group": "P4/mmm", "property": "magnetic ground state among collinear orders", "method": {"name": "r²SCAN", "program": "dft", "known_error": "On metals of V to Ni other than oxides and halides in our tests, it told rightly whether a magnet has a net moment or is an antiferromagnet in 82 of 96, made strong magnets' net moments 14% too large on average, and gave moments to 13 of 22 that have no magnetic order. Its competing phases and elements may have used any of our builds. Put on one zero, their energies agreed within 0.13 meV per atom in nine of ten, but about one magnetic run in fifty ended in another state."}, "notes": ["The moments are spins alone, and a site's is that within a sphere whose radius is about 0.4 of its atom's shortest bond.", "A label such as Mg1 counts that element's sites, in the structure's order.", "The polarisation is averaged over about 0.1 eV.", "Moments that are too large can reverse the polarisation's sign, as they do in iron.", "r²SCAN puts the magnetic metals Cr, Fe and Co too low in energy beside many of their compounds, so one that has been made can seem unstable, most of all where that element is among its competing phases.", "In our tests r²SCAN made most magnetic metals' net moments too large, a few by over half. A weak moment can be several times too large, and even a large one may not be real."], "caution": "Some of these results are doubtful; see the notes after them.", "values": {"magnetic_order": "ferromagnetic", "kind_of_order_is_decided_in_this_method": true, "net_moment_μB_per_formula_unit": 4.26, "magnetisation_T": 0.41, "site_moments_μB": {"Mg1": -0.03, "Zr": -0.12, "Fe": 3.48, "Rh": 0.35}, "spin_polarisation_at_fermi_level_percent": 9, "list_of_orders": [{"order": "parallel spins", "energy_meV_per_magnetic_atom": 0}, {"order": "spins opposed in none of the Fe–Fe pairs at 4.38 Å and half at 6.24 Å", "energy_meV_per_magnetic_atom": 55}, {"order": "spins opposed in none of the Fe–Fe pairs at 4.38 Å and all at 6.24 Å", "energy_meV_per_magnetic_atom": 72}, {"order": "spins opposed in half of the Fe–Fe pairs at 4.38 Å and none at 6.24 Å", "energy_meV_per_magnetic_atom": 153}, {"order": "spins opposed in all of the Fe–Fe pairs at 4.38 Å and none at 6.24 Å", "energy_meV_per_magnetic_atom": 161}]}, "structure": {"cell": {"a": 4.382, "c": 6.237}, "sites": [["Mg", "1a", 0, 0, 0], ["Mg", "1d", 0.5, 0.5, 0.5], ["Zr", "1b", 0, 0, 0.5], ["Fe", "1c", 0.5, 0.5, 0], ["Rh", "4i", 0, 0.5, 0.2384]], "relaxed_in": "r²SCAN", "starting_structure": "a calculated one from the Open Quantum Materials Database"}, "ground_state": {"method": "r²SCAN", "program": "dft", "energy_above_hull_meV_per_atom": 14}, "notes_on_the_results": {"notes": ["By their coarse meshes of k-points, the list's energies can be several meV off.", "This is the lowest state found from nine collinear starts. The list's distances and energies, per Fe, are from rougher runs with fewer k-points, on the structure relaxed from parallel spins. With the full k-points, and relaxed only where that promised a gain, the best other state of short period (spins opposed in none of the pairs at 4.38 Å and all at 6.24 Å) lies 74 meV per Fe higher. An order that turns over less often, as with two layers up and two down, or unevenly, as with one spin in four, lies closer to parallel spins, at +55 meV per Fe in the rougher runs, but isn't counted as the best other state. The list leaves out further states, from +194 up."]}}